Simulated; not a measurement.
{"formula": "ZnV2O6", "space_group": "C2/m", "property": "point defect", "of": {"defect": "Li on Zn's site"}, "method": {"name": "DD-RSH-CAM supercell at one k-point, with the atoms relaxed from where r²SCAN left them after a search in PBEsol, and corrected for its size", "program": "VASP 6.6.1, with our DFT code for the band gap and the permittivities, and pydefect 0.10.1 for the correction", "known_error": "Four deep acceptors' levels were 0.4 to 1.2 eV deeper than measured; those tests had no relaxation in the hybrid."}, "notes": ["Charges from +3 to −1 were calculated, in a supercell of 72 atoms whose images lie 9.6 Å apart. There, at one mean-value k-point, away from Γ, VASP relaxed 22 defect structures with PBEsol, and then, with r²SCAN, the best at each charge that the defect held. A relaxation stops, often at its first step in the second functional, once it is predicted to gain under 4 meV more in the first or 8 meV in the second, and that gain is counted. One that runs out of steps may have up to 50 meV left. The size correction (after Kumagai and Oba) uses a static permittivity of 10 to 27 by axis.", "Each charge's spin was chosen in PBEsol, at a k-point that splits degenerate levels, so a higher one may be the true one. Only the nearest neighbours are listed, so longer bonds may be left out.", "The remaining notes are on the crystal's structure and ground state.", "A measured crystal that otherwise matches it is reported with a distortion to a lower symmetry, which the calculated one lacks.", "In our tests on thirteen oxides of pentavalent V, the gap in r²SCAN was from 13% narrower than the measured one to 30% wider, and more often wider."], "caution": "Some of these results are doubtful; see the notes after them.", "values": {"host_band_gap_eV": 5.21, "stable_charges": [3, -1], "transition_levels": [{"charges": "+3/-1", "above_valence_band_eV": 2.14, "below_conduction_band_eV": 3.07}]}, "structure": {"cell": {"a": 9.265, "b": 3.478, "c": 6.632, "beta": 110.34}, "sites": [["Zn", "2a", 0, 0, 0], ["V", "4i", 0.1958, 0, 0.6607], ["O", "4i", 0.0379, 0, 0.7276], ["O", "4i", 0.3059, 0, 0.4325], ["O", "4i", 0.3458, 0, 0.8888]], "relaxed_in": "r²SCAN", "starting_structure": "a calculated one from the Materials Project"}, "ground_state": {"method": "r²SCAN", "program": "our DFT code", "energy_above_hull_meV_per_atom": 4, "magnetic_order": "none"}, "repeats": [{"of": "the study of a defect in DD-RSH-CAM", "report": ["Our DFT code repeated one DD-RSH-CAM run for each charge that counts, on the structure that was picked from VASP's runs, with its own PAW files. Counting from the valence-band top, it has (+3/−1) at 2.18 eV (2.14 eV). VASP's values are in brackets. The relaxations, the gap, the step from the supercell's k-point to the true valence-band top and the permittivity weren't repeated. Our DFT code's orbitals weren't examined, so VASP's runs decide which states count."], "run_times": {"this_calculation": ["Our DFT code, DD-RSH-CAM single point, 6 runs (72 atoms, 1 k-point): from 3.5 min (charged cell) to 10 min (spin-polarised) on 16 vCPUs (AMD EPYC), summing to 40 min.", "pydefect, finite-size charge corrections, 4 runs: 2 to 3 s each on 4 vCPUs (AMD EPYC), summing to 10 s.", "Our DFT code, r²SCAN single point with band energies (9 atoms, 240 k-points, bands at 26 k-points): 12 s on 4 vCPUs (AMD EPYC).", "Together these used 11 vCPU-hours."]}}], "notes_on_the_results": {"notes": ["VASP then relaxed the perfect cell and five of the defect's structures in DD-RSH-CAM, on the same lattice. The perfect cell's atoms moved by up to 0.09 Å, which gained 1.26 eV, and the defect's structures were given the same moves beforehand. The valence-band top is the perfect cell's highest level, moved by r²SCAN's step from its k-point to the true top. The gap of 5.21 eV is DD-RSH-CAM's by our DFT code on r²SCAN's structure, plus the 0.34 eV by which relaxing widened it at the cell's k-point. DD-RSH-CAM's share of exact exchange falls from 100% at short range to 19% at long range, which is the inverse of the crystal's electronic permittivity, and is half way between at 0.3 Å. Where a band edge is made of d levels whose shell isn't full, DD-RSH-CAM's gap can be far too wide: by 1 to 3 eV in the monoxides from MnO to NiO (Liu et al., 2020, J. Phys.: Condens. Matter 32, 015502). In our tests it is 0.7 eV too wide in TiO₂, whose shell is empty, and in LiCoO₂, whose cobalt has no moment, it is 6.5 eV where HSE06 gives 4.2.", "With r²SCAN, VASP also ran the states that are stable or nearly so in a larger supercell, of 144 atoms whose images lie 12.6 Å apart, but not every run there finished and came to rest. So they all keep the first cell's energies.", "As the Fermi level rises through the gap, the defect's charge goes from +3 to −1. (+3/−1) lies 2.14 eV above the valence-band top and 3.07 eV below the conduction-band bottom. It takes more than one electron at once (negative U), and there the charge +2 lies 0.57 eV higher, +1 lies 1.66 eV higher and 0 lies 0.61 eV higher.", "Counting from the valence-band top, the study from r²SCAN's energies, in HSE06's gap of 3.8 eV, has (+3/−1) at 1.18 eV. That puts (+3/−1) 2.64 eV below HSE06's conduction-band bottom.", "At a charge of −1, it has 6 O at 2.02 to 2.36 Å, where Zn had 6 O at 2.00 to 2.20 Å. At a charge of +3, with two unpaired electrons and 96% of the atoms' spin on two O, it has 5 O at 1.89 to 2.28 Å, where Zn had 6 O at 2.00 to 2.20 Å (of which 1 O is now 2.50 Å away), and lies 0.6 Å off the site, and one O atom has moved 1.4 Å off its site.", "The defect's own relaxation in DD-RSH-CAM gained 0.45 eV at +3, 0.32 eV at +2, 0.17 eV at +1, 0.13 eV at 0 and 0.01 eV at −1."]}, "run_times": {"this_property": ["Our DFT code, r²SCAN DFPT permittivity and Born charges with their ground state (9 atoms, 144 k-points, further k-points of its own for the field's response): 7 s on 16 vCPUs (AMD EPYC).", "Our DFT code, RPA@r²SCAN dielectric matrix at one q-point with its ground state (9 atoms, 9 k-points, 899 empty bands, 150 eV screening cutoff): 14 s on 16 vCPUs (AMD EPYC).", "Our DFT code, DD-RSH-CAM single point (9 atoms, 108 k-points): 35 s on 16 vCPUs (AMD EPYC).", "Our DFT code, DD-RSH-CAM's screened stand-in single point with band energies (9 atoms, 108 k-points, bands at 6 k-points): 62 s on 16 vCPUs (AMD EPYC).", "Our DFT code, r²SCAN single point (9 atoms, 108 k-points): 6 s on 4 vCPUs (AMD EPYC).", "Our DFT code, HSE06 single point with band energies (9 atoms, 108 k-points, bands at 6 k-points): 59 s on 16 vCPUs (AMD EPYC).", "Our DFT code, r²SCAN single point with band energies (9 atoms, 240 k-points, bands at 4 k-points): 9 s on 4 vCPUs (AMD EPYC).", "Our DFT code, r²SCAN DFPT Γ-point phonons, permittivity and Born charges with their ground state (9 atoms, 144 k-points, further k-points of its own for the field's response): 16 s on 16 vCPUs (AMD EPYC).", "pydefect, finite-size charge corrections, 37 runs: 1 to 4 s each on 4 vCPUs, summing to 84 s.", "Its runs, timed or not, include those on the perfect crystal, and the semilocal search for the defect's structures."]}}